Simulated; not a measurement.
{"formula": "C26H20N4O18Tb2", "space_group": "P-1", "property": "band gap", "method": {"name": "HSE06, without phonons or spin–orbit coupling", "program": "our DFT code", "known_error": "In our tests on crystals other than halides to which it gave 4 to 6 eV, HSE06 missed 14 measured band gaps by 0.4 eV on average, nearly always too narrow, and 28 edges of absorption by as much, either way."}, "notes": ["Real 4f levels can lie within the gap, and absorb light below it.", "Coordinates of k are in the reciprocal axes of the conventional cell.", "The remaining notes are on the crystal's structure and ground state.", "Tb is calculated as trivalent, with its 4f electrons held in the core, so their moment and levels are left out. Its PAW file is pslibrary's, regenerated with an added f projector that was set by agreement with VASP."], "structure": {"cell": {"a": 8.231, "b": 9.695, "c": 9.79, "alpha": 101.66, "beta": 108.87, "gamma": 101.38}, "sites": [["N", "2i", 0.1344, 0.3326, 0.0051], ["N", "2i", 0.2678, 0.0587, 0.3441], ["H", "2i", 0.0557, 0.1208, 0.0129], ["H", "2i", 0.1467, 0.0188, 0.4917], ["H", "2i", 0.2064, 0.5398, 0.9819], ["H", "2i", 0.2173, 0.6457, 0.2163], ["H", "2i", 0.2541, 0.5975, 0.6902], ["H", "2i", 0.279, 0.7645, 0.774], ["H", "2i", 0.3498, 0.8216, 0.0944], ["H", "2i", 0.3773, 0.4653, 0.8216], ["H", "2i", 0.3788, 0.2035, 0.752], ["H", "2i", 0.3832, 0.0885, 0.1908], ["Tb", "2i", 0.0967, 0.3487, 0.3299], ["C", "2i", 0.0804, 0.7167, 0.429], ["C", "2i", 0.1324, 0.1901, 0.9685], ["C", "2i", 0.1726, 0.818, 0.3621], ["C", "2i", 0.191, 0.9671, 0.4073], ["C", "2i", 0.2075, 0.9805, 0.8344], ["C", "2i", 0.2204, 0.1413, 0.8783], ["C", "2i", 0.2207, 0.4306, 0.9532], ["C", "2i", 0.233, 0.7625, 0.2511], ["C", "2i", 0.311, 0.3859, 0.8637], ["C", "2i", 0.3125, 0.2407, 0.8254], ["C", "2i", 0.306, 0.8585, 0.1848], ["C", "2i", 0.3232, 0.0062, 0.2332], ["C", "2i", 0.4879, 0.5059, 0.576], ["O", "2i", 0.01, 0.7704, 0.5151], ["O", "2i", 0.0452, 0.3749, 0.0873], ["O", "2i", 0.0652, 0.8931, 0.8256], ["O", "2i", 0.0778, 0.5842, 0.3932], ["O", "2i", 0.2146, 0.6603, 0.7567], ["O", "2i", 0.2911, 0.2, 0.3898], ["O", "2i", 0.329, 0.4755, 0.5696], ["O", "2i", 0.3351, 0.9455, 0.8093], ["O", "2i", 0.3737, 0.4555, 0.3076]], "relaxed_in": "r²SCAN+rVV10", "starting_structure": "a measured one from the Crystallography Open Database"}, "values": {"band_gap_eV": 4.41, "gap_type": "indirect, but nearly direct", "valence_top_at": "zone-boundary point k = (0.5, 0, 0)", "conduction_bottom_at": "zone-boundary point k = (0.5, −0.5, 0)", "least_direct_gap_eV": 4.44, "least_direct_gap_at": "zone-boundary point k = (−0.5, 0.5, 0.5)"}, "ground_state": {"method": "r²SCAN+rVV10", "program": "our DFT code", "energy_above_hull_meV_per_atom": 280, "band_gap_eV": 3.44, "magnetic_order_without_4f_moments": "none"}, "notes_on_the_results": {"notes": ["The remaining notes are on the crystal's structure and ground state.", "Tb's filled 4f level can really lie above the anions' bands, and narrow the gap greatly. Tb₂O₃'s measured optical gap is 3.8 eV (quoted by Gillen et al., arXiv:1208.0503), while in our test HSE06 gave 5.1 with Tb's 4f shell frozen."]}, "run_times": {"this_property": ["Our DFT code, HSE06 single point with band energies (70 atoms, 12 k-points, bands at 8 k-points): 8.7 min on 32 vCPUs (AMD EPYC)."]}}